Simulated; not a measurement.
{"material": "amorphous SiO₂/largely crystalline HfO₂ with an oxide layer of Pm, at 3.6×10¹⁴ cations/cm²", "family": "thinner and thicker dipole layers between amorphous silica and largely crystalline hafnia", "design": {"dopant": "Pm", "codopant": null, "share": 50, "cations": 4}, "added_cations_1e14_per_cm2": {"Pm": 3.63}, "method": "Learned potentials made this structure. NEP89 quenched the two films, and PET-MAD relaxed them, and then, with every mass set to 25 u, melted the middle of the stack at 5000 K, held it at 3200 K for 4.5 ps, cooled it to 1400 K in 9 ps and then to 100 K, and relaxed it. r²SCAN in our DFT code at 500 eV (PAW, Γ point, dipole correction) then relaxed it for up to 12 steps, towards 0.12 eV/Å. Atoms tagged 0 stayed where the potentials put them, and those tagged 2 moved as one body. The undoped stacks' and crystalline oxides' values were calculated beforehand in our DFT code, with the same PAW files. A threshold shift is the vacuum step of a blank, which is the same stack with a layer of HfO₂, less this stack's. The learned potential is poor for open 4f shells, so it melted La in place of Pm, and only the DFT relaxation tells the two apart. There Pm is trivalent, with its 4f electrons held in the core, so their levels are left out of the gap. The blank's layer has as many cations as this one. What HSE06 adds to the blank is taken from a blank with eight. No cell was tested for whether bonds still join the silica to the hafnia.", "check_against_measurements": "At this dose the method failed its check. With La, Al and Y, mean shifts from the blank were 0.165 V off, where predicting no shift gives 0.166, though the three came out in the measured order. From the stack with no layer, which wasn't the check's zero, they were 0.05 V off. The measured values were interpolated or scaled from other doses, and the other elements and quantities are unchecked at this one. No measured shift was compared for Pm.", "limits": "There is no silicon channel, gate metal or fixed charge, and the layer was put at the interface by hand. The potentials have no explicit long-range electrostatics. PET-MAD's energies favour large dipoles more than r²SCAN's do, so it probably exaggerates differences between layers. The slab's free faces can set its gap. The melt's height is fixed by an assumed volume for each oxide, which the added thickness mostly repeats.", "note": "This is one small glass. Its step scatters from glass to glass by 0.6 to 1.2 V, depending on the layer, so only the mean of many is a prediction. A state's shares are as our DFT code divides it among the atoms, and another division would give other shares.", "caution": "Some of these results are doubtful; see the notes after them.", "zero_of_the_shifts": "The blank only adds HfO₂ to HfO₂, which should shift nothing, yet its vacuum step lies 0.21 ± 0.05 V from that of the stack with no layer, for an unknown cause. So the zero of these shifts is unsure by about that much, and those from the blank were mostly more negative than the measured ones.", "threshold_shift_of_all_cells_V": {"mean": -0.421, "standard_error": 0.082, "cells": 128, "mean_from_the_stack_with_no_layer": -0.207}, "r2SCAN": {"vacuum_step_hafnia_less_silica_eV": -1.633, "slab_gap_eV": 4.262, "highest_filled_state_shares": {"O": 0.95, "Si": 0.04, "Hf": 0.0, "Pm": 0.01}, "lowest_empty_state_shares": {"O": 0.39, "Si": 0.0, "Hf": 0.6, "Pm": 0.01}, "threshold_shift_V": 0.231, "largest_force_left_eV_per_angstrom": 0.253, "dopants": {"Pm": {"effective_coordination_number": 5.73, "oxygen_bond_angstrom": 2.381, "share_of_its_oxygens_on_Si": 0.5, "share_of_its_oxygens_on_Hf": 0.7}}, "Si_O_Si_bridges": 41, "oxygens_on_one_Si": 14, "O_O_bonds": 0}, "structure_from_the_learned_potentials": {"cell_angstrom": [10.5, 10.5, 28.0], "elements": "O O O Si O Si Si Si Si O O O Si O O Si O O Si O Si O O Si O Si O Si O Si O O O O O Si O O Si O Si O O O O O O Si O O O O O O O Si O Si Si Si Si O Si O O O O O Si O O O O Hf O Hf Hf O O O O O O O O O Hf Hf O O O Hf O Hf O O O O Hf O Hf O O O Hf O Hf Hf O O O O Hf Hf Hf O Hf Hf O Hf O O O Hf Hf Hf O O O Hf O Hf O O O O O O O O Hf O O O O O Pm O Pm O O Pm O Pm", "tags": "1010011110010111110000110000100011111101010100100001000111101011010101002212212212222111212111222221221121112122122111121111221212211121211112221111111111", "positions_angstrom": [[2.879, 5.464, 9.957], [8.64, 5.703, 7.56], [2.152, 9.79, 9.23], [5.654, 4.928, 6.75], [6.681, 10.021, 8.86], [5.311, 0.358, 8.706], [2.22, 7.546, 13.477], [3.431, 6.662, 10.86], [1.607, 4.836, 9.229], [6.353, 4.644, 8.197], [8.553, 8.902, 7.442], [4.929, 6.468, 16.415], [1.719, 0.686, 8.541], [9.722, 1.803, 10.806], [9.605, 6.754, 11.512], [9.731, 0.227, 11.337], [4.56, 0.667, 10.095], [1.486, 2.532, 12.11], [2.967, 1.622, 5.972], [2.766, 3.223, 5.661], [8.082, 9.222, 8.939], [2.188, 3.916, 8.03], [7.886, 7.68, 9.694], [0.637, 2.541, 10.725], [8.873, 7.211, 5.413], [7.969, 4.474, 8.407], [9.904, 9.843, 5.401], [2.728, 4.519, 6.615], [8.711, 6.828, 13.98], [0.227, 0.651, 5.942], [0.451, 7.987, 6.783], [4.494, 1.259, 5.479], [0.606, 7.752, 13.626], [8.995, 0.3, 12.852], [8.406, 4.926, 9.88], [3.369, 8.787, 8.774], [1.638, 1.697, 9.769], [5.416, 4.181, 13.199], [8.563, 2.838, 6.019], [2.822, 3.743, 14.201], [8.208, 5.837, 5.99], [0.743, 10.274, 11.605], [2.876, 1.287, 7.566], [9.356, 2.871, 13.493], [8.455, 3.114, 7.633], [5.592, 3.574, 5.885], [2.332, 7.022, 11.953], [9.53, 8.482, 6.229], [0.432, 0.506, 7.558], [6.58, 5.996, 5.942], [1.726, 0.815, 5.28], [3.86, 8.086, 10.161], [4.114, 5.325, 6.876], [0.811, 6.047, 8.569], [7.326, 1.817, 5.604], [8.259, 6.388, 10.662], [4.436, 9.646, 7.953], [4.424, 3.234, 14.093], [5.8, 5.669, 12.578], [1.43, 6.865, 7.317], [9.413, 1.377, 14.086], [1.761, 5.754, 6.166], [10.02, 6.636, 13.101], [0.579, 4.036, 10.163], [8.563, 4.352, 5.334], [4.708, 6.014, 11.492], [5.712, 1.647, 7.718], [7.174, 5.895, 11.776], [5.797, 2.002, 6.147], [9.024, 9.954, 10.074], [2.737, 7.598, 7.947], [9.898, 2.016, 5.638], [8.21, 3.14, 20.907], [9.684, 10.139, 22.291], [1.657, 10.085, 16.827], [9.686, 3.139, 22.291], [1.847, 8.389, 21.188], [6.934, 8.516, 19.068], [0.48, 4.887, 22.659], [2.96, 6.639, 20.904], [2.114, 6.412, 17.108], [5.681, 6.641, 20.71], [8.539, 1.39, 22.72], [3.288, 4.889, 22.718], [8.208, 6.642, 20.907], [4.307, 1.439, 18.299], [5.383, 3.127, 18.626], [7.192, 6.567, 15.163], [0.479, 8.39, 22.662], [5.777, 6.723, 13.794], [5.68, 10.139, 20.71], [5.384, 10.206, 18.582], [10.018, 8.056, 17.835], [0.81, 6.63, 18.564], [0.433, 3.138, 20.703], [5.728, 1.389, 22.666], [2.962, 3.139, 20.903], [8.539, 8.391, 22.72], [4.434, 3.138, 22.294], [1.896, 3.567, 16.812], [7.097, 1.39, 21.195], [3.287, 1.39, 22.717], [3.003, 8.971, 13.671], [9.419, 2.813, 17.674], [7.099, 4.89, 21.193], [1.732, 8.421, 19.113], [0.782, 3.408, 13.742], [0.629, 10.008, 18.49], [0.431, 10.138, 20.704], [6.807, 4.85, 19.072], [0.431, 6.64, 20.705], [8.54, 4.892, 22.719], [8.146, 8.655, 17.484], [7.095, 8.391, 21.197], [1.849, 4.888, 21.188], [2.818, 6.512, 14.609], [5.532, 6.567, 18.38], [0.727, 3.346, 18.462], [1.763, 4.88, 19.188], [4.431, 10.139, 22.294], [7.976, 4.81, 15.608], [6.855, 1.347, 19.114], [4.446, 1.647, 13.744], [8.174, 4.608, 17.496], [1.848, 1.39, 21.187], [9.684, 6.64, 22.291], [4.515, 8.39, 18.321], [5.728, 4.888, 22.664], [4.35, 4.794, 18.18], [4.432, 6.638, 22.294], [5.683, 3.138, 20.709], [8.029, 1.43, 17.338], [6.796, 3.031, 17.219], [8.275, 1.086, 15.257], [3.286, 8.389, 22.716], [4.643, 3.458, 15.715], [0.479, 1.39, 22.659], [6.752, 10.317, 17.095], [9.962, 5.17, 18.178], [1.362, 1.426, 18.917], [3.33, 5.074, 16.142], [2.959, 10.14, 20.904], [8.208, 10.14, 20.907], [5.727, 8.389, 22.669], [4.465, 10.278, 16.032], [9.223, 10.434, 17.993], [2.921, 0.214, 11.769], [7.408, 6.645, 17.365], [3.174, 8.364, 16.259], [0.476, 1.468, 14.684], [7.477, 8.536, 15.575], [2.809, 1.439, 16.125], [0.284, 5.224, 13.349], [6.222, 10.321, 14.719]]}, "structure_after_r2SCAN": {"cell_angstrom": [10.5, 10.5, 28.0], "elements": "O O O Si O Si Si Si Si O O O Si O O Si O O Si O Si O O Si O Si O Si O Si O O O O O Si O O Si O Si O O O O O O Si O O O O O O O Si O Si Si Si Si O Si O O O O O Si O O O O Hf O Hf Hf O O O O O O O O O Hf Hf O O O Hf O Hf O O O O Hf O Hf O O O Hf O Hf Hf O O O O Hf Hf Hf O Hf Hf O Hf O O O Hf Hf Hf O O O Hf O Hf O O O O O O O O Hf O O O O O Pm O Pm O O Pm O Pm", "tags": "1010011110010111110000110000100011111101010100100001000111101011010101002212212212222111212111222221221121112122122111121111221212211121211112221111111111", "positions_angstrom": [[2.943, 5.466, 9.918], [8.64, 5.703, 7.56], [2.204, 9.801, 9.23], [5.654, 4.928, 6.75], [6.681, 10.021, 8.86], [5.316, 0.368, 8.696], [2.416, 7.898, 13.186], [3.712, 6.648, 10.667], [1.645, 4.862, 9.225], [6.353, 4.644, 8.197], [8.553, 8.902, 7.442], [4.799, 7.053, 16.143], [1.719, 0.686, 8.541], [9.735, 1.85, 10.603], [9.776, 6.791, 11.344], [9.748, 0.324, 11.253], [4.578, 0.698, 10.087], [1.462, 2.625, 12.109], [2.967, 1.622, 5.972], [2.766, 3.223, 5.661], [8.082, 9.222, 8.939], [2.188, 3.916, 8.03], [7.898, 7.676, 9.685], [0.645, 2.591, 10.699], [8.873, 7.211, 5.413], [7.969, 4.474, 8.407], [9.904, 9.843, 5.401], [2.728, 4.519, 6.615], [8.858, 7.579, 13.679], [0.227, 0.651, 5.942], [0.451, 7.987, 6.783], [4.494, 1.259, 5.479], [0.814, 8.103, 13.176], [8.984, 0.566, 12.734], [8.405, 4.915, 9.882], [3.415, 8.808, 8.714], [1.683, 1.737, 9.759], [5.453, 4.218, 13.023], [8.563, 2.838, 6.019], [2.797, 4.239, 13.827], [8.208, 5.837, 5.99], [0.754, 10.409, 11.545], [2.876, 1.287, 7.566], [9.385, 3.223, 12.985], [8.455, 3.114, 7.633], [5.592, 3.574, 5.885], [2.764, 7.072, 11.87], [9.53, 8.482, 6.229], [0.432, 0.506, 7.558], [6.58, 5.996, 5.942], [1.726, 0.815, 5.28], [4.104, 8.06, 9.966], [4.114, 5.325, 6.876], [0.811, 6.047, 8.569], [7.326, 1.817, 5.604], [8.368, 6.399, 10.623], [4.442, 9.704, 7.88], [4.268, 3.517, 13.903], [5.917, 5.664, 12.385], [1.43, 6.865, 7.317], [9.267, 1.828, 13.789], [1.761, 5.754, 6.166], [10.145, 7.0, 12.926], [0.615, 4.099, 10.179], [8.563, 4.352, 5.334], [5.063, 5.933, 11.076], [5.712, 1.647, 7.718], [7.425, 5.938, 11.894], [5.797, 2.002, 6.147], [9.015, 9.957, 10.072], [2.737, 7.598, 7.947], [9.898, 2.016, 5.638], [8.135, 3.73, 20.516], [9.609, 10.73, 21.9], [1.587, 10.512, 16.472], [9.61, 3.73, 21.901], [1.771, 8.979, 20.797], [6.859, 9.074, 18.64], [0.404, 5.478, 22.268], [2.884, 7.229, 20.513], [2.035, 6.979, 16.792], [5.605, 7.231, 20.319], [8.463, 1.981, 22.329], [3.212, 5.48, 22.327], [8.133, 7.233, 20.517], [4.192, 2.039, 18.083], [5.343, 3.711, 18.241], [7.253, 7.121, 14.663], [0.404, 8.98, 22.271], [5.684, 6.776, 13.526], [5.604, 10.73, 20.32], [5.261, 10.753, 18.15], [9.895, 8.637, 17.476], [0.701, 7.214, 18.194], [0.358, 3.729, 20.313], [5.653, 1.979, 22.276], [2.887, 3.73, 20.512], [8.464, 8.982, 22.329], [4.358, 3.728, 21.903], [1.693, 4.109, 16.384], [7.022, 1.981, 20.804], [3.211, 1.98, 22.326], [3.162, 9.35, 13.377], [9.304, 3.414, 17.297], [7.023, 5.481, 20.803], [1.626, 8.986, 18.746], [0.735, 3.762, 13.675], [0.496, 10.528, 18.081], [0.355, 10.728, 20.314], [6.746, 5.446, 18.681], [0.356, 7.23, 20.314], [8.465, 5.482, 22.328], [8.026, 9.235, 17.027], [7.02, 8.981, 20.806], [1.774, 5.478, 20.797], [2.86, 6.999, 14.452], [5.488, 7.161, 18.015], [0.586, 3.949, 18.085], [1.665, 5.452, 18.803], [4.355, 10.729, 21.904], [8.042, 5.394, 15.173], [6.782, 1.965, 18.709], [4.212, 1.912, 13.579], [8.099, 5.208, 17.076], [1.772, 1.98, 20.797], [9.609, 7.23, 21.9], [4.399, 8.927, 18.031], [5.653, 5.479, 22.273], [4.268, 5.348, 17.854], [4.356, 7.228, 21.903], [5.608, 3.729, 20.319], [7.936, 2.033, 16.951], [6.718, 3.658, 16.792], [7.995, 1.718, 14.856], [3.211, 8.98, 22.325], [4.407, 3.736, 15.546], [0.404, 1.981, 22.268], [6.693, 10.898, 16.734], [9.859, 5.745, 17.838], [1.287, 1.991, 18.408], [3.247, 5.592, 15.886], [2.883, 10.73, 20.513], [8.132, 10.731, 20.516], [5.652, 8.98, 22.278], [4.364, 10.812, 16.053], [9.132, 11.008, 17.514], [2.898, 0.581, 11.694], [7.344, 7.216, 16.891], [3.138, 8.853, 15.977], [0.187, 1.996, 14.678], [7.212, 9.113, 15.132], [2.709, 1.944, 16.241], [0.213, 5.616, 13.547], [6.011, 10.954, 14.525]]}, "notes_on_the_results": {"known_limit": "Where our DFT code holds a lanthanide's 4f shell in the core, it uses pslibrary's PAW files with an added f projector. That projector was set by agreement with VASP, so a repeat in VASP isn't wholly independent. "}, "run_times": ["melt and quench of 2 cells with the learned potential PET-MAD, 64 runs (154 atoms): 2,827 to 5,290 s each on 4 vCPUs (AMD EPYC).", "r²SCAN relaxation in our DFT code, 128 runs (154 atoms): 116 to 854 s each on 16 vCPUs (AMD EPYC, Intel Xeon).", "HSE06 single point in our DFT code, 4 runs (154 atoms): 492 to 603 s each on 16 vCPUs (AMD EPYC)."]}